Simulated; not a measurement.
{"series": "Knocking Cl, kicked with any ligands of its own, off Mo(110), with half a layer of O in threefold hollows (2×1), along the normal, after a modification (added Cl)", "what_changes": "the coverage, and with it the site", "about": "These values are gathered from the members' own records, and the series may have further members that aren't given here. A pair of members is compared in the methods that have both. The methods disagree on it if two put it in opposite orders, each by more than any stated margin, and it's otherwise too close to tell if one is within that margin. Signs are counted likewise. A percentage is null where the mean size is within the margin. Agreement between methods doesn't show that they're right.", "quantities": [{"quantity": "the least kick that takes it off, in eV", "methods_and_checks": ["Molecular dynamics in r²SCAN in VASP, on few k-points, with each threshold found to within 3%. Where surfaces are compared, each has one site, chosen for its few bonds to the host, and beside a foreign atom if any is. It needn't be the easiest site. A group's atoms all get the same velocity, and the threshold for a recoil of just one of them could be quite different. A sample was searched again in other functionals. Three thresholds in r²SCAN were checked against electron-beam damage. A threshold's largest part is the energy to free an atom, which was checked by 24 elements' cohesive energies, without zero-point or spin–orbit terms. In r²SCAN those are a mean of 0.36 eV (6%) off, and the differences between elements 0.51 eV (25%), of which 94% have the right sign. The three thresholds meet the marks that were set beforehand, but those differences miss theirs, of 20%, so a comparison between elemental solids is rough."], "members": [{"member": "4 in the cell, or 3.6 per nm²: Cl from atom 68, with 3 bonds to Mo", "r²SCAN": 4.16}, {"member": "8 in the cell, or 7.2 per nm²: Cl from atom 77, with 3 bonds to Mo", "note": "Its own record lists doubts.", "r²SCAN": 3.23}]}, {"quantity": "the frozen removal energy, in eV", "methods_and_checks": ["In VASP, on few k-points. The energy to take the kicked atoms far away with every atom frozen, theirs and the slab's, as single points on the r²SCAN structure. The slab and the free atoms are each neutral, and each the lowest that a few starting spins led to. The other methods start from r²SCAN's electronic states, and only rVV10 has long-range dispersion. Nothing relaxes, so it's more than a desorption energy. It can't be measured."], "members": [{"member": "4 in the cell, or 3.6 per nm²: Cl from atom 68, with 3 bonds to Mo", "r²SCAN": 4.07, "r²SCAN+rVV10": 4.28, "PBEsol": 4.37, "RPBE": 3.48}, {"member": "8 in the cell, or 7.2 per nm²: Cl from atom 77, with 3 bonds to Mo", "note": "Its own record lists doubts.", "r²SCAN": 3.04, "r²SCAN+rVV10": 3.28, "PBEsol": 3.39, "RPBE": 2.45}], "agreement": {"margin": 0.1, "all methods": {"on_each_member's_sign": {"agree": 2, "disagree": 0}, "on_each_pair's_order": {"agree": 1, "disagree": 0}}, "r²SCAN+rVV10 against r²SCAN": {"on_each_member's_sign": {"agree": 2, "disagree": 0}, "on_each_pair's_order": {"agree": 1, "disagree": 0}, "mean_difference": 0.225, "mean_absolute_difference_as_percent_of_the_mean_size": 6.3, "mean_absolute_difference_in_changes_between_members_as_percent_of_their_mean_size": 2.9}, "PBEsol against r²SCAN": {"on_each_member's_sign": {"agree": 2, "disagree": 0}, "on_each_pair's_order": {"agree": 1, "disagree": 0}, "mean_difference": 0.325, "mean_absolute_difference_as_percent_of_the_mean_size": 9.1, "mean_absolute_difference_in_changes_between_members_as_percent_of_their_mean_size": 4.9}, "RPBE against r²SCAN": {"on_each_member's_sign": {"agree": 2, "disagree": 0}, "on_each_pair's_order": {"agree": 1, "disagree": 0}, "mean_difference": -0.59, "mean_absolute_difference_as_percent_of_the_mean_size": 16.6, "mean_absolute_difference_in_changes_between_members_as_percent_of_their_mean_size": 0.0}}}]}